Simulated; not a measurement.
{"formula": "CuAlS2", "space_group": "I-42d", "property": "the band gap in LAK, TASK, mTASK or HLE17, semilocal stand-ins for a hybrid", "method": {"name": "a meta-GGA made for gaps, starting from the crystal as relaxed in r²SCAN", "program": "VASP 6.6.1", "settings": {"functional": "mTASK"}, "run_in": "mTASK", "in_general": "Each meta-GGA is self-consistent on the ground state's structure and magnetic order, without spin–orbit coupling. In our tests against measured gaps, mean errors for s–p semiconductors and wide-gap insulators were: TASK +0.1 and −0.5 eV, mTASK +0.4 and +0.5, LAK −0.2 and −2.4, HLE17 −0.3 and −1.7, and r²SCAN −0.6 and −2.5. All were low for oxides with empty d shells, and TASK averaged −0.7 in oxides and fluorides. VASP gives the levels, and our own scripts find the band edges. Any check in GPAW calls Libxc through a wrapper of our own for LAK and HLE17, and makes some of its PAW files afresh."}, "structure": {"cell": {"a": 5.294, "c": 10.478}, "sites": [["Cu", "4a", 0, 0, 0], ["Al", "4b", 0, 0, 0.5], ["S", "8d", 0.2568, 0.25, 0.125]], "relaxed_in": "r²SCAN", "starting_structure": "a measured one from the Crystallography Open Database"}, "values": {"band_gap_in_mTASK_in_eV": 2.96, "excess_of_the_least_direct_gap_over_the_band_gap_in_mTASK_in_eV": 0}, "notes_on_the_results": {"notes": ["Band gap in mTASK, by VASP, on the structure that r²SCAN gave: 2.96 eV, direct, at Γ.", "Band gap in r²SCAN itself, by our DFT code in the ground state: 2.28 eV, direct, at Γ."]}, "run_times": {"this_calculation": ["VASP, mTASK ground state and band-edge search (8 atoms, 75 k-points): 2.2 min on 16 vCPUs (AMD EPYC)."]}}